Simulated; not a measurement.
{"formula": "(NH4)2Mn(H2P2O7)2·2H2O", "space_group": "P-1", "property": "Bader charges", "method": {"name": "r²SCAN+U+rVV10 (U = 1.7 eV on Mn), with Bader's analysis of the density", "program": "our DFT code", "known_error": "In our tests on over 100 crystals, our DFT code's and VASP's mean charges of an element differed by 0.01 e in the median, and by about 0.3 e at most, in perchlorates, where our DFT code's match a calculation with all the electrons."}, "notes": ["Sites are numbered by element in the order of the structure's list, and are given only where an element's atoms differ by 0.05 e or more.", "A Bader charge is not an oxidation state: in a salt it's usually smaller, and in an alloy it also counts how the atoms share the space.", "Our own script averages the atoms' charges, and gives any maximum of the density on a bond between two like atoms of a non-metal or metalloid to those atoms.", "The remaining notes are on the crystal's structure and ground state.", "In our tests on oxides of divalent Mn or Ni, the gap in r²SCAN with a U was mostly too narrow, by up to 1.8 eV.", "r²SCAN+U+rVV10 can choose the wrong magnetic order, or give one to a crystal that really has none."], "caution": "The crystal's structure or ground state is in some doubt; see the notes after the results.", "structure": {"cell": {"a": 6.946, "b": 7.309, "c": 7.82, "alpha": 78.63, "beta": 69.38, "gamma": 87.04}, "sites": [["N", "2i", 0.4175, 0.7835, 0.1973], ["H", "2i", 0.1099, 0.2162, 0.6482], ["H", "2i", 0.1233, 0.3464, 0.785], ["H", "2i", 0.2487, 0.4723, 0.035], ["H", "2i", 0.3229, 0.8933, 0.1794], ["H", "2i", 0.3521, 0.6617, 0.1949], ["H", "2i", 0.4373, 0.7727, 0.3236], ["H", "2i", 0.4119, 0.2203, 0.4365], ["H", "2i", 0.4421, 0.1931, 0.9083], ["Mn", "1a", 0, 0, 0], ["P", "2i", 0.153, 0.2346, 0.267], ["P", "2i", 0.267, 0.7096, 0.7359], ["O", "2i", 0.0498, 0.2398, 0.7754], ["O", "2i", 0.0893, 0.7355, 0.645], ["O", "2i", 0.1936, 0.1127, 0.1229], ["O", "2i", 0.2187, 0.1599, 0.4301], ["O", "2i", 0.2439, 0.5123, 0.8459], ["O", "2i", 0.2553, 0.4312, 0.1678], ["O", "2i", 0.2631, 0.8608, 0.8413], ["O", "2i", 0.4579, 0.7302, 0.5517]], "relaxed_in": "r²SCAN+U+rVV10 (U = 1.7 eV on Mn)", "starting_structure": "a measured one from the Crystallography Open Database"}, "values": {"mean_charges_e": {"N": -1.18, "H": 0.58, "Mn": 1.62, "P": 3.87, "O": -1.51}, "charges_of_unlike_sites_e": {"H1": 0.64, "H2": 0.64, "H3": 0.67, "H4": 0.51, "H5": 0.51, "H6": 0.52, "H7": 0.68, "H8": 0.5, "O1": -1.29, "O2": -1.61, "O3": -1.56, "O4": -1.53, "O5": -1.53, "O6": -1.49, "O7": -1.56, "O8": -1.48}, "mean_basin_volumes_Å3": {"N": 16.1, "H": 2.0, "Mn": 9.8, "P": 2.9, "O": 17.0}}, "ground_state": {"method": "r²SCAN+U+rVV10", "program": "our DFT code", "energy_above_hull_meV_per_atom": 5, "magnetic_order": "ferromagnetic", "kind_of_order_is_decided_in_this_method": false}, "notes_on_the_results": {"notes": ["The remaining notes are on the crystal's structure and ground state.", "Its volume ends 5% smaller than in the measured structure from which it began. The calculation leaves out thermal and zero-point expansion.", "The magnetic order is undecided, since the lowest states are too close to rank with confidence.", "The gap depends on the order: in r²SCAN+U+rVV10 and on the same k-points, another state, with opposed spins and no net moment, has a gap that is 0.08 eV wider."]}, "run_times": {"this_property": ["Our DFT code, r²SCAN+U+rVV10 single point with Bader charges (39 atoms, 120 k-points, spin-polarised): 81 s on 16 vCPUs (Intel Xeon)."]}}